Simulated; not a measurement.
{"formula": "KCoF3", "space_group": "Pm-3m", "property": "the optical frequencies, with the atoms that move in each", "method": {"name": "lattice dynamics at Γ, starting from the crystal as relaxed in r²SCAN+D4", "program": "our DFT code", "run_in": "r²SCAN+D4", "as_run": ["Our DFT code calculated the vibrations at Γ from displacements in r²SCAN+D4, for the relaxed crystal, in its magnetic order and averaged over that order's domains."], "in_general": "The harmonic frequencies at the zone centre of the primitive cell are calculated in the ground state's own method and magnetic order, for a metal or an insulator. They leave out the longitudinal shift, anharmonicity and the rest of the zone, so they can't show that a crystal is stable. Against 15 or more crystals' measurements, r²SCAN's and HSE06's highest frequency was typically 2 or 3% off, more if soft. Our DFT code gives the force constants, or VASP the forces on displaced atoms, from which our own scripts take them. The scripts impose the crystal's symmetry and the acoustic sum rule, and find the modes."}, "notes": ["Our DFT code calculated the vibrations at Γ from displacements in r²SCAN+D4, for the relaxed crystal, in its magnetic order and averaged over that order's domains."], "structure": {"cell": {"a": 4.044}, "sites": [["K", "1a", 0, 0, 0], ["Co", "1b", 0.5, 0.5, 0.5], ["F", "3c", 0, 0.5, 0.5]], "relaxed_in": "r²SCAN+D4", "starting_structure": "a measured one from the Crystallography Open Database"}, "values": {"lowest_optical_vibration_at_Γ_in_cm⁻¹": 132, "highest_vibration_at_Γ_without_the_longitudinal_shift_in_cm⁻¹": 445}, "notes_on_the_results": {"notes": ["Optical vibrations at Γ in cm⁻¹, each with the element that has the largest share of its kinetic energy: 132 (×3, 75% K), 171 (×3, 100% F), 219 (×3, 67% F), 445 (×3, 84% F). In a polar crystal these are the transverse frequencies.", "Each element's frequency in cm⁻¹, if one of its atoms moved in every primitive cell, all in step, with the other atoms held, as a root mean square over sites and directions: K 114, Co 223 and F 277. The root mean square of all the frequencies at Γ, with the three acoustic ones as zero, is 242 cm⁻¹."]}, "run_times": {"this_calculation": ["Our DFT code, r²SCAN+D4 finite-difference Γ-point phonons with their ground state (10 atoms, 5×5×5 k-mesh, spin-polarised): 2.5 min on 16 vCPUs (AMD EPYC)."]}}